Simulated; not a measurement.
{"formula": "C20H14Br2O2", "space_group": "P-1", "property": "electric field gradients and quadrupole couplings", "method": {"name": "r²SCAN+rVV10", "program": "dft", "known_error": "In our tests on 74 crystals, 83 quadrupole couplings of various elements lay typically 10% from the measured ones, and within 25% four times in five, though small ones can be far off."}, "notes": ["The gradients are for atoms at rest. Vzz is the tensor's principal value of largest size. A coupling is the size of eQVzz/h, for the isotope's tabulated quadrupole moment Q (Stone, IAEA, INDC(NDS)-0833, 2021). A site's number counts its element's sites in the structure's order.", "Our tests had no ²H. Where water or a CH₃, NH₃ or NH₄ group turns, a measured coupling is an average, and can be far smaller.", "The remaining notes are on the crystal's structure and ground state.", "In a crystal of molecules, the gap in r²SCAN+rVV10 was typically 35 to 45% narrower than by G₀W₀ in our tests."], "caution": "Some of these results are doubtful; see the notes after them.", "structure": {"cell": {"a": 6.925, "b": 10.999, "c": 10.963, "alpha": 75.78, "beta": 90.05, "gamma": 84.87}, "sites": [["C", "2i", -0.0009, 0.0402, 0.195], ["C", "2i", 0.0385, 0.1185, 0.0801], ["C", "2i", 0.0705, 0.4293, 0.6933], ["C", "2i", 0.0982, 0.4899, 0.7878], ["C", "2i", 0.1268, 0.8958, 0.3976], ["C", "2i", 0.1519, 0.9689, 0.271], ["C", "2i", 0.2183, 0.3075, 0.5463], ["C", "2i", 0.2292, 0.3636, 0.6518], ["C", "2i", 0.2269, 0.1295, 0.0379], ["C", "2i", 0.2795, 0.4875, 0.843], ["C", "2i", 0.2741, 0.8184, 0.4605], ["C", "2i", 0.2799, 0.7465, 0.5947], ["C", "2i", 0.341, 0.9766, 0.2262], ["C", "2i", 0.368, 0.2327, 0.5205], ["C", "2i", 0.379, 0.0578, 0.1123], ["C", "2i", 0.3817, 0.1732, 0.4124], ["C", "2i", 0.4116, 0.3586, 0.7097], ["C", "2i", 0.4372, 0.4211, 0.8033], ["C", "2i", 0.441, 0.788, 0.669], ["C", "2i", 0.4577, 0.799, 0.3918], ["H", "2i", -0.0111, 0.9083, 0.4422], ["H", "2i", 0.0719, 0.5677, 0.3493], ["H", "2i", 0.0881, 0.3293, 0.4868], ["H", "2i", 0.1482, 0.9672, 0.7726], ["H", "2i", 0.1397, 0.7577, 0.6383], ["H", "2i", 0.255, 0.1925, 0.9482], ["H", "2i", 0.2482, 0.1961, 0.3553], ["H", "2i", 0.2974, 0.5382, 0.9147], ["H", "2i", 0.3116, 0.646, 0.5989], ["H", "2i", 0.3833, 0.8675, 0.7049], ["H", "2i", 0.3972, 0.0706, 0.4496], ["H", "2i", 0.4188, 0.58, 0.1574], ["H", "2i", 0.4864, 0.7108, 0.7501], ["H", "2i", 0.4728, 0.9358, 0.9184], ["O", "2i", 0.4282, 0.7011, 0.3298], ["O", "2i", 0.4958, 0.9099, 0.2973], ["Br", "2i", 0.1139, 0.4137, 0.1614], ["Br", "2i", 0.1693, 0.7843, 0.0224]], "relaxed_in": "r²SCAN+rVV10", "starting_structure": "a measured one from the Crystallography Open Database"}, "values": {"sites": {"C1": {"Vzz_1e21_V_per_m2": 2.22, "asymmetry": 0.03}, "C2": {"Vzz_1e21_V_per_m2": -3.25, "asymmetry": 0.86}, "C3": {"Vzz_1e21_V_per_m2": 2.33, "asymmetry": 0.07}, "C4": {"Vzz_1e21_V_per_m2": -3.21, "asymmetry": 0.92}, "C5": {"Vzz_1e21_V_per_m2": 2.47, "asymmetry": 0.5}, "C6": {"Vzz_1e21_V_per_m2": 2.05, "asymmetry": 0.13}, "C7": {"Vzz_1e21_V_per_m2": 2.46, "asymmetry": 0.52}, "C8": {"Vzz_1e21_V_per_m2": 2.11, "asymmetry": 0.1}, "C9": {"Vzz_1e21_V_per_m2": 2.49, "asymmetry": 0.2}, "C10": {"Vzz_1e21_V_per_m2": 2.51, "asymmetry": 0.19}, "C11": {"Vzz_1e21_V_per_m2": 2.18, "asymmetry": 0.84}, "C12": {"Vzz_1e21_V_per_m2": -0.72, "asymmetry": 0.71}, "C13": {"Vzz_1e21_V_per_m2": -3.44, "asymmetry": 0.41}, "C14": {"Vzz_1e21_V_per_m2": 2.22, "asymmetry": 0.83}, "C15": {"Vzz_1e21_V_per_m2": 2.35, "asymmetry": 0.12}, "C16": {"Vzz_1e21_V_per_m2": -0.84, "asymmetry": 0.64}, "C17": {"Vzz_1e21_V_per_m2": -3.43, "asymmetry": 0.32}, "C18": {"Vzz_1e21_V_per_m2": 2.24, "asymmetry": 0.13}, "C19": {"Vzz_1e21_V_per_m2": -1.05, "asymmetry": 0.71}, "C20": {"Vzz_1e21_V_per_m2": -4.22, "asymmetry": 0.75}, "H1": {"Vzz_1e21_V_per_m2": 2.84, "asymmetry": 0.07, "isotope": "2H", "quadrupole_coupling_size_MHz": 0.196, "highest_NQR_line_MHz": 0.151}, "H2": {"Vzz_1e21_V_per_m2": 2.84, "asymmetry": 0.08, "isotope": "2H", "quadrupole_coupling_size_MHz": 0.196, "highest_NQR_line_MHz": 0.151}, "H3": {"Vzz_1e21_V_per_m2": 2.84, "asymmetry": 0.07, "isotope": "2H", "quadrupole_coupling_size_MHz": 0.197, "highest_NQR_line_MHz": 0.151}, "H4": {"Vzz_1e21_V_per_m2": 2.88, "asymmetry": 0.08, "isotope": "2H", "quadrupole_coupling_size_MHz": 0.199, "highest_NQR_line_MHz": 0.153}, "H5": {"Vzz_1e21_V_per_m2": 2.74, "asymmetry": 0.02, "isotope": "2H", "quadrupole_coupling_size_MHz": 0.19, "highest_NQR_line_MHz": 0.143}, "H6": {"Vzz_1e21_V_per_m2": 2.86, "asymmetry": 0.07, "isotope": "2H", "quadrupole_coupling_size_MHz": 0.198, "highest_NQR_line_MHz": 0.152}, "H7": {"Vzz_1e21_V_per_m2": 2.76, "asymmetry": 0.03, "isotope": "2H", "quadrupole_coupling_size_MHz": 0.19, "highest_NQR_line_MHz": 0.144}, "H8": {"Vzz_1e21_V_per_m2": 2.87, "asymmetry": 0.07, "isotope": "2H", "quadrupole_coupling_size_MHz": 0.199, "highest_NQR_line_MHz": 0.152}, "H9": {"Vzz_1e21_V_per_m2": 2.68, "asymmetry": 0.01, "isotope": "2H", "quadrupole_coupling_size_MHz": 0.185, "highest_NQR_line_MHz": 0.139}, "H10": {"Vzz_1e21_V_per_m2": 2.81, "asymmetry": 0.03, "isotope": "2H", "quadrupole_coupling_size_MHz": 0.194, "highest_NQR_line_MHz": 0.147}, "H11": {"Vzz_1e21_V_per_m2": 2.7, "asymmetry": 0.01, "isotope": "2H", "quadrupole_coupling_size_MHz": 0.187, "highest_NQR_line_MHz": 0.141}, "H12": {"Vzz_1e21_V_per_m2": 2.86, "asymmetry": 0.07, "isotope": "2H", "quadrupole_coupling_size_MHz": 0.198, "highest_NQR_line_MHz": 0.152}, "H13": {"Vzz_1e21_V_per_m2": 2.78, "asymmetry": 0.03, "isotope": "2H", "quadrupole_coupling_size_MHz": 0.192, "highest_NQR_line_MHz": 0.145}, "H14": {"Vzz_1e21_V_per_m2": 2.84, "asymmetry": 0.07, "isotope": "2H", "quadrupole_coupling_size_MHz": 0.196, "highest_NQR_line_MHz": 0.151}, "O1": {"Vzz_1e21_V_per_m2": 16.6, "asymmetry": 0.65, "isotope": "17O", "quadrupole_coupling_size_MHz": 10.3, "highest_NQR_line_MHz": 2.89}, "O2": {"Vzz_1e21_V_per_m2": 16.5, "asymmetry": 0.66, "isotope": "17O", "quadrupole_coupling_size_MHz": 10.2, "highest_NQR_line_MHz": 2.86}, "Br1": {"Vzz_1e21_V_per_m2": 74.0, "asymmetry": 0.1, "Vzz_axis": "towards a neighbouring C", "isotope": "79Br", "quadrupole_coupling_size_MHz": 552, "highest_NQR_line_MHz": 277}, "Br2": {"Vzz_1e21_V_per_m2": 74.2, "asymmetry": 0.06, "Vzz_axis": "towards a neighbouring C", "isotope": "79Br", "quadrupole_coupling_size_MHz": 554, "highest_NQR_line_MHz": 277}}}, "ground_state": {"method": "r²SCAN+rVV10", "program": "dft", "energy_above_hull_meV_per_atom": 231, "magnetic_order": "none"}, "notes_on_the_results": {"notes": ["By Löwdin's projections, Br1's p orbital along the axis of Vzz holds 1.21 electrons, and the two across it 1.94 each on average; Br2's p orbital along the axis of Vzz holds 1.20 electrons, and the two across it 1.95 each on average. These counts move charge from anions to cations, so they compare only between sites with like neighbours, and to about 0.03 electron. In our tests such counts followed large changes of a gradient, but not always those of about 10%.", "Where the asymmetry is near 1, Vzz's sign and axis say little.", "The remaining notes are on the crystal's structure and ground state.", "Its volume ends 5% smaller than in the measured structure from which it began. The calculation leaves out thermal and zero-point expansion."]}, "run_times": {"this_property": ["r²SCAN+rVV10 single point with electric field gradients (76 atoms, 54 k-points): 48 s on 16 vCPUs (Intel Xeon).", "r²SCAN+rVV10 single point (76 atoms, 54 k-points): 37 s on 16 vCPUs (AMD EPYC).", "Together these used 23 vCPU-minutes."]}}